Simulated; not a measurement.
{"property": "capture of carriers at a defect's level", "host": "β-Si₃N₄", "formula": "Si3N4", "space_group": "P6_3/m", "defect": "P on a site of N", "symbol": "P_N", "level": "(0/-1)", "lies_on": "site 2 of N's 2 kinds (3 Si at a mean 1.74 Å in the crystal)", "series": ["Capture at the levels of P_N in β-Si₃N₄", "Capture at the (0/-1) level of P_N in β-Si₃N₄, alone and with a neighbouring defect", "Capture at the (0/-1) level of defects on a site of N in β-Si₃N₄", "Capture at the (0/-1) level of P on an anion's site, in several hosts"], "method": "Every value is calculated by DFT, and not measured, in our plane-wave PAW DFT code. Each is under its method's name: the screened hybrid HSE06; DD-r²SCAN, which is r²SCAN with a share of 1/ε∞ = 0.248 of unscreened exact exchange; the middle-range hybrid HISS; or plain r²SCAN, whose gap is too narrow. The cell has 168 sites, on r²SCAN's lattice, with one mean-value k-point and smooth cutoffs centred on 480 eV (HSE06 and HISS) and 510 eV (DD-r²SCAN and r²SCAN). Each charge's start came from a search of many sites, shapes and spins in r²SCAN and HSE06. HSE06 relaxed those starts. To find two states that a downhill path joins, one charge's structure is then given the other charge and relaxed. Each method relaxed both states at those spins, and followed each along the line through the minima, with closed shells kept unpolarised. Lower electronic states were searched for at both minima's structures, and not at the other points. The points take a looser SCF tolerance than the default, which moved a test's energy by under 0.2 meV. Where the carrier leaves its orbital on the defect, the difference of the two curves is extended as a straight line. Levels have Kumagai and Oba's correction (Phys. Rev. B 89, 195205), and count from that method's own band edges. The ions beyond the cell are added, as a second vibration that a point charge displaces, to the relaxation energies, Huang–Rhys factors, light, barriers and cross-sections. Cross-sections follow Alkauskas, Yan and Van de Walle (Phys. Rev. B 90, 075202), on each method's anharmonic curves. All take HSE06's electron–phonon coupling with the bands within 26 meV of the edge, uncorrected for the cell's charge, and a point charge's Sommerfeld factor at HSE06's harmonic mean mass. That analysis is by our own code. There is no spin–orbit coupling, dispersion term, vibrational entropy or narrowing of the gap by vibrations.", "lab_check": {"result": "This kind missed most of the marks that were set before it was compared with measurements. Only its levels passed. The figures are HSE06's, mostly for Si, Ge and GaN, and no gate oxide or silicon nitride was checked.", "levels": "Passed in HSE06 and DD-r²SCAN, and missed in the other two. 55 of 57 were found, and missed by 0.13 eV on average (10% of the gap), and by up to 0.67. DD-r²SCAN's missed by 0.13, HISS's by 0.18 and r²SCAN's by 0.28. Differences within a host missed by 0.14 eV, which is 90% of their mean size, though those over 0.2 eV had the right sign in 93% of pairs. The only three in oxides (Ga₂O₃ and ZnO) were all about 0.4 eV too shallow (34 to 71% of their depth). HSE06's gaps of GaN and AlN are 8% too narrow, and the other hybrids' 5 to 16% too wide. Oxides' gaps may be further off.", "relaxation_energies": "Missed. 20 were too large by 0.17 eV on average (53% of the measured mean), as an offset and not a factor, and the other hybrids' were larger still. In GaN about 0.07 eV of that comes from how the measured ones are defined. Changes within a host were good to 28%, and those over 0.1 eV had the right sign in 96% of pairs. Ten phonon energies were 37% too low, largely as they leave out the ions beyond the cell.", "light": "Missed. All 16 energies were too low, by 0.45 eV on average (17%; DD-r²SCAN's missed by 12% and HISS's by 11%) and by up to 1.3 in ZnO, though changes over 0.2 eV within a host all had the right sign. Ten widths in GaN were within 11% on average, but their order was unreliable.", "cross_sections": "Missed badly. 30 of 44 got a value. The 16 that release under three times their relaxation energy were off by a median factor of 10, and by up to 10⁵. The other 14 were off by a median factor of about 6,000, and by up to 10¹⁰ or more, nearly all too low, as were all 7 at attractive centres.", "barriers": "Missed. The cross-sections' own had a value for only 11, which missed by 0.02 eV on average, or as much as their size. Of the 16 classical barriers on the curves, 8 were under 0.1 eV, and the rest were 0.12 to 2.3 eV. So a high barrier or a small cross-section here doesn't show that the real capture is slow."}, "known_error": "A random sample, of 69 levels of 25 defects, was repeated in HSE06 in a cell about twice as large, at one k-point. In gaps over 2 eV the levels moved by 0.3% of the gap on average, the relaxation energies by 1.5% of their mean and the barriers by 5% of theirs. In narrower gaps those were 1.3%, 7% and 27%, the last mostly in a few cases. Cross-sections typically moved under twofold, but at worst by over 10⁵ (in Ge). By the later, fuller set of those repeats, about one in nine distances between the minima, and one in seven Huang–Rhys factors, moved by 10% or more. Searching 26 crossings in all coordinates changed their barriers by about 20% of their mean, and lowered 5 by over 0.1 eV. In a small cell, VASP's HSE06 repeated 172 sums of the two relaxation energies to 0.3% of their mean in the wider gaps, and to 0.5% in the narrower. In one more it ended in another electronic state, and was 55% higher. A barrier that rests on an extended curve is rough. Searching 47 defects again, with three times the random moves, found a state that was over 0.1 eV lower at 5 of their 154 stable charges (3%), all in oxides.", "definitions": "Q is the mass-weighted distance along the straight line from the higher charge's minimum (x = 0) to the lower's (x = 1). A charge's relaxation energy is its energy at the other's structure above its own minimum. Its phonon energy is from the cell's curvature along Q about that minimum, and its Huang–Rhys factor counts the phonons in its relaxation. A barrier on the curves is the least classical energy at which the two states meet, with the carrier at its band's edge. Tunnelling or a crossing off the line can make a real activation energy far lower, and a repulsive centre's field adds to it. Marcus's is (released − λ)²/4λ, for the mean relaxation energy λ, where the two are within twofold. A capture is inverted if it releases more than the final charge's relaxation energy. Light's energies are vertical ones, between the level and that band's edge. They're given where they lie in the gap and both charges keep the carrier on the defect, and don't show that it glows. A width is at half height, for a Gaussian. It takes one vibration along the line for all those in the cell, and so is narrower than they would give wherever soft and stiff ones both take part. A cross-section is for direct capture by many phonons alone, into one final structure, and is the coefficient over √(3kT/m), with the density-of-states mass. It leaves out capture through excited or hydrogen-like states, other vibrations, Auger capture and light, so a real one can be far larger. The carrier is taken to be in its band, though many oxides trap holes by themselves. A host's atom between the sites, with an empty site beside it, has sometimes just swung aside by about 1 Å, with its bonds whole. A small v is a vacancy.", "notes_with_values_in_HSE06_unless_they_name_another_method": ["Some of these results are doubtful; see the notes after them."], "band_gap_eV": {"HSE06": 5.77, "DD-r²SCAN": 6.95, "HISS": 6.62, "r²SCAN": 4.99}, "level_above_valence_band_eV": {"HSE06": 5.3, "DD-r²SCAN": 5.82, "HISS": 5.9, "r²SCAN": 4.6}, "distance_between_the_minima_u½Å": {"HSE06": 2.34, "DD-r²SCAN": 2.33, "HISS": 2.31, "r²SCAN": 2.34}, "longest_move_of_an_atom_Å": {"HSE06": 0.26, "DD-r²SCAN": 0.26, "HISS": 0.26, "r²SCAN": 0.26}, "part_of_each_relaxation_energy_from_ions_beyond_the_cell_eV": 0.21, "states": [{"charge": 0, "net_spin_μB": 0, "structure_in_HSE06": "One P lies 0.75 Å from a 3-fold site of N, with 3 Si at 2.09 to 2.11 Å.", "relaxation_energy_eV": {"HSE06": 1.88, "DD-r²SCAN": 2.0, "HISS": 2.03, "r²SCAN": 1.87}, "phonon_energy_meV": {"HSE06": 51, "DD-r²SCAN": 52, "HISS": 53, "r²SCAN": 51}, "Huang_Rhys_factor": {"HSE06": 35.0, "DD-r²SCAN": 36.0, "HISS": 36.0, "r²SCAN": 34.0}}, {"charge": -1, "net_spin_μB": 1, "structure_in_HSE06": "One P lies 0.64 Å from a 3-fold site of N, with 3 Si at 2.08 to 2.18 Å.", "relaxation_is_a_rough_one_from_an_extended_curve_in": "HSE06 and r²SCAN", "relaxation_energy_eV": {"HSE06": 1.54, "DD-r²SCAN": 1.03, "HISS": 1.0, "r²SCAN": 1.51}, "phonon_energy_meV": {"HSE06": 50, "DD-r²SCAN": 54, "HISS": 54, "r²SCAN": 50}, "Huang_Rhys_factor": {"HSE06": 28.0, "DD-r²SCAN": 17.0, "HISS": 16.0, "r²SCAN": 28.0}}], "electron_capture": {"reaction": "P_N(0) + e⁻ → P_N(-1)", "centre": "neutral", "energy_released_eV": {"HSE06": 0.46, "DD-r²SCAN": 1.13, "HISS": 0.72, "r²SCAN": 0.39}, "barrier_rests_on_an_extended_curve_in": "HSE06, DD-r²SCAN and r²SCAN", "barrier_on_the_curves_eV": {"DD-r²SCAN": 0.03}, "Marcus's_barrier_eV": {"HSE06": 0.23, "DD-r²SCAN": 0.03, "r²SCAN": 0.25}, "emitted_light_eV": {"DD-r²SCAN": 0.09}, "absorbed_light_that_frees_the_carrier_eV": {"HSE06": 2.35, "DD-r²SCAN": 3.13, "HISS": 2.75, "r²SCAN": 2.26}, "direct_multiphonon_cross_section_at_300_K_cm²": {"HSE06": 3.7e-17, "DD-r²SCAN": 1.8e-14, "HISS": 5.3e-16, "r²SCAN": 1.6e-17}, "its_range_among_the_hybrids_in_decades": 2.7, "in_HSE06": {"coupling_eV_per_u½Å": 0.074, "coupling_taken_at": "P_N(-1)", "Sommerfeld_factor_at_300_K": 1.0, "coefficient_at_300_K_cm³_per_s": 5.1e-10, "cross_section_cm²": {"150 K": 5.2e-18, "450 K": 1.4e-16}, "its_activation_energy_near_300_K_eV": 0.09}}, "hole_capture": {"reaction": "P_N(-1) + h⁺ → P_N(0)", "centre": "attractive", "energy_released_eV": {"HSE06": 5.3, "DD-r²SCAN": 5.82, "HISS": 5.9, "r²SCAN": 4.6}, "barrier_rests_on_an_extended_curve_in": "HSE06 and DD-r²SCAN", "barrier_on_the_curves_eV": {"DD-r²SCAN": "over 2.5", "HISS": "over 2.5"}, "Marcus's_barrier_eV": {"HSE06": 1.89, "DD-r²SCAN": "over 2.5", "r²SCAN": 1.25}, "emitted_light_eV": {"HSE06": 3.42, "DD-r²SCAN": 3.82, "HISS": 3.88, "r²SCAN": 2.73}, "its_width_at_0_K_eV": {"HSE06": 0.79, "DD-r²SCAN": 0.81, "HISS": 0.83, "r²SCAN": 0.78}, "absorbed_light_that_frees_the_carrier_eV": {"DD-r²SCAN": 6.86}, "doubts_on_the_cross_section": "An attractive centre often captures much faster through its hydrogen-like states.", "direct_multiphonon_cross_section_at_300_K_cm²": {"HSE06": "under 1e-24", "DD-r²SCAN": "under 1e-24", "HISS": "under 1e-24", "r²SCAN": 1.2e-23}, "in_HSE06": {"coupling_eV_per_u½Å": 0.037, "coupling_taken_at": "P_N(-1)", "Sommerfeld_factor_at_300_K": 21.0}}, "agreement_between_methods": {"the_level_lies": {"in the gap's upper half": "HSE06, DD-r²SCAN, HISS and r²SCAN"}, "the_lower_barrier_on_the_curves_is": {"the electron's": "HSE06, DD-r²SCAN, HISS and r²SCAN"}, "the_electron's_capture_is": {"not inverted": "HSE06, HISS and r²SCAN", "inverted": "DD-r²SCAN"}, "the_hole's_capture_is": {"inverted": "HSE06, DD-r²SCAN, HISS and r²SCAN"}, "range_of_λ_among_the_hybrids_as_percent_of_its_mean": 12}, "atoms_in_HSE06": {"orbital_that_takes_the_carrier": "By Löwdin's projections at x = 0.5 and one k-point, which can make like atoms differ, it has 26% on Si3 (mostly p), 15% on Si6 (mostly p) and 8% on N2 (mostly s), and 9% on the half of the atoms that is furthest from the defect.", "bonds_and_near_distances_that_change_most_Å_from_0_to_-1": ["Si3–Si6 2.815 → 2.448", "N4–Si6 1.723 → 1.801", "Si3–P1 2.109 → 2.178", "Si5–N2 1.753 → 1.704", "Si4–N1 1.757 → 1.725", "Si3–N3 1.721 → 1.750"], "columns": "atom | place at x = 0, in Å from the defect's middle | move to x = 1, in Å | moments at x = 0 and 1, in μB | Bader charges likewise", "nearest_atoms": ["P1 | 0.00 0.00 0.00 | 0.12 0.06 0.13 | 0.00 0.01 | -1.99 -2.01", "Si1 | -1.45 1.50 0.00 | 0.05 -0.03 0.01 | 0.00 0.00 | 3.06 3.05", "Si2 | 1.37 0.07 -1.60 | -0.01 -0.01 0.04 | 0.00 0.00 | 3.03 3.03", "Si3 | 1.37 0.07 1.60 | 0.09 -0.06 0.24 | 0.00 0.28 | 3.03 2.65", "N1 | 1.66 -1.65 1.52 | -0.01 -0.07 -0.03 | 0.00 0.06 | -2.39 -2.40", "Si4 | 1.57 -2.53 0.00 | -0.01 -0.02 -0.02 | 0.00 0.02 | 3.18 3.18", "N2 | 0.44 0.56 2.98 | -0.10 0.12 0.03 | 0.00 0.11 | -2.39 -2.49", "N3 | 2.91 0.81 1.48 | 0.04 0.02 -0.02 | 0.00 0.04 | -2.39 -2.40", "Si5 | -1.14 1.30 2.92 | -0.07 0.07 0.01 | 0.00 0.03 | 3.19 3.18", "Si6 | 1.29 0.12 4.42 | 0.04 -0.04 -0.13 | 0.00 0.18 | 3.19 3.06", "N4 | 0.46 0.57 5.85 | 0.02 -0.03 -0.05 | 0.00 0.00 | -2.40 -2.38"]}, "curves_in_HSE06": {"columns": "x | Q in u½Å | the cell's energy in eV above its own minimum, of P_N(0) | of P_N(-1). Brackets mark a point that the curve leaves out, as one charge's electrons are changing their state there or before it, and a dash one that wasn't obtained.", "points": ["-1.26 | -2.94 | 2.597 | (2.813)", "-0.92 | -2.15 | 1.398 | (1.750)", "-0.60 | -1.41 | 0.599 | (1.059)", "-0.29 | -0.68 | 0.139 | (0.683)", "0.00 | 0.00 | 0.000 | (0.601)", "0.25 | 0.58 | 0.104 | (0.619)", "0.50 | 1.17 | 0.419 | 0.338", "0.75 | 1.75 | 0.944 | 0.095", "1.00 | 2.34 | 1.678 | 0.000", "1.31 | 3.06 | 2.874 | 0.174", "1.57 | 3.67 | 4.093 | 0.618", "1.84 | 4.30 | 5.548 | 1.415", "2.12 | 4.95 | (7.160) | 2.612"]}, "host_crystal": {"primitive_cell_Å": ["0.0000 0.0000 -2.9061", "3.8027 -6.5865 0.0000", "-7.6055 0.0000 0.0000"], "supercell_matrix": [[0, 2, 1], [0, 1, -1], [-4, -1, 0]], "nearest_image_Å": 13.2, "means_over_directions_in_r²SCAN": {"optical_permittivity": 4.02, "static_permittivity": 7.75, "mean_longitudinal_optical_phonon_meV": 130}, "masses_of_one_band_and_valley_in_HSE06": {"electron": {"density_of_states": 0.71, "harmonic_mean": 0.47}, "hole": {"density_of_states": 1.0, "harmonic_mean": 0.96}}}, "notes_on_the_results": {"notes_with_values_in_HSE06_unless_they_name_another_method": ["P_N(-1) is never the lowest charge (a negative U), by at least 0.21 eV: 0 and -2 are equal at 5.10 eV from the valence band's edge.", "In DD-r²SCAN and HISS the carrier changes its orbital on the defect between the minima. The curves keep to one orbital, so barriers beyond that change are less sure."]}, "run_times": ["HSE06 relaxation and search for lower electronic states in our DFT code, 3 runs (168 atoms): 16 to 19 s each on one H100.", "HSE06 in our DFT code: both charges' relaxations, the points of both curves, and the searches for lower electronic states (168 atoms): 148 s on one H100.", "HSE06 relaxation of the perfect supercell, and band edges in the primitive cell, in our DFT code (168 atoms): 27 s on one H200.", "HSE06 electron–phonon couplings with the band edges in our DFT code (168 atoms): 68 s on one H100.", "DD-r²SCAN in our DFT code: both charges' relaxations, the points of both curves, and the searches for lower electronic states (168 atoms): 179 s on one H100.", "DD-r²SCAN relaxation of the perfect supercell, and band edges in the primitive cell, in our DFT code (168 atoms): 17 s on one H200.", "HISS in our DFT code: both charges' relaxations, the points of both curves, and the searches for lower electronic states (168 atoms): 168 s on one H100.", "HISS relaxation of the perfect supercell, and band edges in the primitive cell, in our DFT code (168 atoms): 37 s on one H200.", "r²SCAN in our DFT code: both charges' relaxations, the points of both curves, and the searches for lower electronic states (168 atoms): 319 s on 32 vCPUs (AMD EPYC).", "r²SCAN relaxation of the perfect supercell, and band edges in the primitive cell, in our DFT code (168 atoms): 12 s on 32 vCPUs (AMD EPYC)."]}